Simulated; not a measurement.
{"series": "Knocking atoms off bare Mo(110), then modified (added Br: 12 in the cell, or 14.3 per nm²), along the normal", "what_changes": "the kicked atoms", "about": "These values are gathered from the members' own records, and the series may have further members that aren't given here. A pair of members is compared in the methods that have both. The methods disagree on it if two put it in opposite orders, each by more than any stated margin, and it's otherwise too close to tell if one is within that margin. Signs are counted likewise. A percentage is null where the mean size is within the margin. Agreement between methods doesn't show that they're right.", "quantities": [{"quantity": "the frozen removal energy, in eV", "methods_and_checks": ["In VASP, on few k-points. The energy to take the kicked atoms far away with every atom frozen, theirs and the slab's, as single points on the r²SCAN structure. The slab and the free atoms are each neutral, and each the lowest that a few starting spins led to. The other methods start from r²SCAN's electronic states, and only rVV10 has long-range dispersion. Nothing relaxes, so it's more than a desorption energy. It can't be measured."], "members": [{"member": "Br from atom 62, with 3 bonds to Br and Mo", "r²SCAN": 2.38, "r²SCAN+rVV10": 2.7, "PBEsol": 2.79, "RPBE": 1.72}, {"member": "MoBr₃ from atom 54, with 3 bonds to Br", "r²SCAN": 1.68, "r²SCAN+rVV10": 2.22, "PBEsol": 2.1, "RPBE": 0.87}], "agreement": {"margin": 0.1, "all methods": {"on_each_member's_sign": {"agree": 2, "disagree": 0}, "on_each_pair's_order": {"agree": 1, "disagree": 0}}, "r²SCAN+rVV10 against r²SCAN": {"on_each_member's_sign": {"agree": 2, "disagree": 0}, "on_each_pair's_order": {"agree": 1, "disagree": 0}, "mean_difference": 0.43, "mean_absolute_difference_as_percent_of_the_mean_size": 21.2, "mean_absolute_difference_in_changes_between_members_as_percent_of_their_mean_size": 31.4}, "PBEsol against r²SCAN": {"on_each_member's_sign": {"agree": 2, "disagree": 0}, "on_each_pair's_order": {"agree": 1, "disagree": 0}, "mean_difference": 0.415, "mean_absolute_difference_as_percent_of_the_mean_size": 20.4, "mean_absolute_difference_in_changes_between_members_as_percent_of_their_mean_size": 1.4}, "RPBE against r²SCAN": {"on_each_member's_sign": {"agree": 2, "disagree": 0}, "on_each_pair's_order": {"agree": 1, "disagree": 0}, "mean_difference": -0.735, "mean_absolute_difference_as_percent_of_the_mean_size": 36.2, "mean_absolute_difference_in_changes_between_members_as_percent_of_their_mean_size": 21.4}}}]}